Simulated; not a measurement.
{"formula": "Sr2LaRuO6", "space_group": "P2_1/c", "property": "orbital make-up of the electronic states", "method": {"name": "r²SCAN, with Löwdin's projections of the states", "program": "our DFT code", "known_error": "In our tests on 61 crystals, our DFT code and VASP agreed within 0.05 eV on a centre and 1 point on a share nine times in ten, but another choice of orbitals often changes a share by 10 to 60% of itself, and typically moves a centre by 0.1 eV, or by 0.3 for an early metal's d and 0.7 for a metal's p."}, "notes": ["Our DFT code projects the states on free atoms' orbitals, made orthogonal by Löwdin's method, and our own script averages over energy, so counts and shares are approximate.", "A shell's centre is the mean energy of the middle 80% of its filled states, over all its element's atoms, and its marks are the means around their 10% and 90% points. Its count includes its share of the bonds, so a formally empty shell has one too.", "What a shell has below the lowest energy that is counted, as in the 2s bands of N, O and F, is left out, so its count can be short.", "Energies are from the valence-band top, and states are counted down to −12 eV. A shell may have gaps between its marks, so its centre is a mean and needn't be a level. Weight in a distant band can pull a mark far out, and the centre too.", "The shares of the highest filled and the lowest empty state are means over any states that are degenerate with them. Those within 0.3 eV can differ, since a flatter band nearby can outweigh that state.", "The rest of the states lies in shells that aren't named, such as most elements' outer s, or in no orbital, as between the atoms. Most metals' empty p shells aren't projected on, so their neighbours' counts and shares take in part of that weight.", "The empty d shell of Sr is projected on for the shares, and not for the counts.", "The d shells of Sr and La are wide enough to take in part of the neighbours' states, so their weight in the filled states can be too high.", "The f shell of La is empty in the free atom, so its count is mixed in from other states, and its weight in the filled states depends much on the projection.", "The remaining notes are on the crystal's structure and ground state.", "r²SCAN can choose the wrong magnetic order, or give one to a crystal that really has none."], "caution": "The crystal's structure or ground state is in some doubt; see the notes after the results.", "structure": {"cell": {"a": 5.857, "b": 5.997, "c": 10.134, "beta": 124.49}, "sites": [["Sr", "4e", 0.2641, 0.0468, 0.7502], ["La", "2a", 0, 0, 0], ["Ru", "2d", 0.5, 0, 0.5], ["O", "4e", 0.1832, 0.0331, 0.2761], ["O", "4e", 0.2784, 0.6858, 0.0466], ["O", "4e", 0.3742, 0.2314, 0.054]], "relaxed_in": "r²SCAN", "starting_structure": "a calculated one from the Alexandria database"}, "values": {"filled_shells": {"La 5d": {"electrons_per_atom": 1.3, "centre_eV": -2.82, "lower_mark_eV": -5.1, "upper_mark_eV": -1.2}, "La 4f": {"electrons_per_atom": 0.3, "centre_eV": -1.82, "lower_mark_eV": -4.0, "upper_mark_eV": -0.6}, "Ru 4d": {"electrons_per_atom": 5.5, "centre_eV": -3.98, "lower_mark_eV": -5.3, "upper_mark_eV": -0.2}, "O 2p": {"electrons_per_atom": 5.0, "centre_eV": -2.29, "lower_mark_eV": -4.6, "upper_mark_eV": -0.8}}, "shares_within_0.3_eV_of_the_valence_band_top_percent": {"O 2p": 53, "Ru 4d": 38, "Sr 4d": 3, "La 5d": 1, "La 4f": 1, "the rest": 3}, "shares_within_0.3_eV_of_the_conduction_band_bottom_percent": {"Ru 4d": 65, "O 2p": 21, "La 5d": 8, "Sr 4d": 3, "La 4f": 1, "the rest": 2}, "shares_of_the_highest_filled_state_percent": {"O 2p": 55, "Ru 4d": 39, "Sr 4d": 3, "La 5d": 1, "the rest": 2}, "shares_of_the_lowest_empty_state_percent": {"Ru 4d": 68, "O 2p": 15, "La 5d": 12, "Sr 4d": 3, "the rest": 2}}, "ground_state": {"method": "r²SCAN", "program": "our DFT code", "energy_above_hull_meV_per_atom": 25, "magnetic_order": "antiferromagnetic"}, "notes_on_the_results": {"notes": ["The remaining notes are on the crystal's structure and ground state.", "Without a U, the gap in r²SCAN of a compound with moments on an open d shell can be several times too narrow.", "The ground state leaves out spin–orbit coupling, which is strong on Ru, and can change or remove the moments, and with them the order and any gap."]}, "run_times": {"this_property": ["Our DFT code, r²SCAN single point with density of states, 2 runs (20 atoms, 75 k-points, 700-point k-mesh for the density of states, spin-polarised): 2.2 to 2.7 min each on 16 vCPUs (AMD EPYC).", "Of these, the runs added for the analysis of the shells (methods run: r²SCAN) used 44 vCPU-minutes.", "Of these, the runs added for the analysis of the band edges (methods run: r²SCAN) used 36 vCPU-minutes.", "A calculation may also rest on runs that weren't added for it."]}}